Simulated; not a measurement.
{"formula": "AgPdAuF6", "space_group": "P4_2nm", "property": "surface energy and band edges", "of": {"face": "(1 1 0)", "termination": "F, with 2 F at 0.30 Å beneath it as cut"}, "method": {"name": "r²SCAN on a slab", "program": "dft"}, "notes": ["The cut breaks 2.6 Ag–F (2.29 Å), 2.6 Au–F (2.26 Å) and 2.6 Pd–F (1.96 Å) bonds per nm², for the two new faces together.", "The slab is bare and stoichiometric. A learned potential (PET-OMat) chose its cut and starting positions, from which r²SCAN relaxed it.", "The values leave out spin–orbit coupling.", "The remaining notes are on the crystal's structure and ground state.", "r²SCAN puts Cu's and Ag's filled d levels too high, so such a compound's gap is typically 1 to 2 eV too narrow, and can close.", "With spin–orbit coupling a gap in r²SCAN is usually too narrow, so it needn't be nearer the real one than the gap without."], "caution": "Some of these results are doubtful; see the notes after them.", "values": {"surface_energy_J_per_m2": null, "ionisation_energy_eV": null, "electron_affinity_eV": null}, "structure": {"cell": {"a": 5.067, "c": 10.548}, "sites": [["Ag", "2a", 0, 0, 0], ["Pd", "2a", 0, 0, 0.3348], ["Au", "2a", 0, 0, 0.6713], ["F", "4c", 0.1831, 0.1831, 0.475], ["F", "4c", 0.1873, 0.1873, 0.1959], ["F", "4c", 0.2267, 0.2267, 0.8346]], "relaxed_in": "r²SCAN", "starting_structure": "a calculated one from the Alexandria database", "slab": {"atoms": 54, "thickness_A": 10.7, "surface_cell": {"a": 7.17, "b": 10.55, "gamma": 90.0}}}, "ground_state": {"method": "r²SCAN", "program": "dft", "energy_above_hull_meV_per_atom": 100, "magnetic_order": "none"}, "notes_on_the_results": {"notes": ["More than 3.5 Å below the face, neighbouring atoms move 0.5 Å against each other as the slab relaxes, so it may no longer be a piece of this crystal. So its figures are unreliable, and none is given as a value."], "on_the_method": {"known_error": "None applies, since it gives no value."}}, "run_times": {"this_property": ["The learned potential PET-OMat, first guess at the structure, which DFT may not use (18 atoms): 9 s on 4 vCPUs (AMD EPYC).", "The learned potential PET-OMat, screening and relaxations of candidate slabs, 4 runs (at most 128 atoms): from 95 s (1 face) to 7.7 min (13 faces) on 16 vCPUs (AMD EPYC), summing to 16 min.", "r²SCAN single point, 14 runs: from 26 s (54 atoms, 6 k-points, cell with vacuum) to 6.6 min (72 atoms, 66 k-points, cell with vacuum) on 16 vCPUs (Intel Xeon), summing to 31 min.", "r²SCAN single point, 3 runs (18 atoms): from 47 s to 79 s (both of those: 144 k-points) on 4 vCPUs (Intel Xeon), summing to 3.3 min.", "r²SCAN relaxation in a fixed cell, 9 runs (cell with vacuum): from 74 s (54 atoms, 12 k-points, 7 steps) to 4.7 min (54 atoms, 24 k-points, 6 steps) on 16 vCPUs (Intel Xeon), summing to 28 min.", "r²SCAN single point with band energies, 2 runs (90 atoms, cell with vacuum): 3.0 min (12 k-points, bands at 14 k-points) and 7.5 min (18 k-points, bands at 18 k-points) on 16 vCPUs (Intel Xeon).", "r²SCAN single point with band energies (18 atoms, 64 k-points, bands at 1 k-point): 27 s on 4 vCPUs (Intel Xeon).", "HSE06 single point, 4 runs: from 32 s (18 atoms, 64 k-points) to 5.7 min (54 atoms, 8 k-points, cell with vacuum) on 16 vCPUs, summing to 14 min.", "Together these used 27 vCPU-hours.", "These runs were for 5 cuts of its faces together."]}}